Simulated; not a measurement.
{"formula": "Sr2Ca2SbAsO", "space_group": "I4mm", "property": "spin–orbit splittings at the band edges", "method": {"name": "r²SCAN with spin–orbit coupling", "program": "dft", "known_error": "In our tests on 11 semiconductors with no atom heavier than tellurium, r²SCAN's split-off energies were typically 5% under the measured ones (in Carrier and Wei, arXiv:cond-mat/0403409), while its gaps are usually too narrow, and its spin splittings have had only one test against measurement (Sakano et al., arXiv:1205.3005)."}, "notes": ["The bands, and so the gap, were made self-consistent with spin–orbit coupling, with no atom moved.", "Coordinates of k are in the reciprocal axes of the conventional cell.", "The remaining notes are on the crystal's structure and ground state.", "The gap in r²SCAN+rVV10 is typically 20 to 30% too narrow, by our tests.", "With spin–orbit coupling a gap in r²SCAN+rVV10 is usually too narrow, so it needn't be nearer the real one than the gap without."], "structure": {"cell": {"a": 4.679, "c": 16.557}, "sites": [["Sr", "2a", 0, 0, 0], ["Sr", "2a", 0, 0, 0.3387], ["Ca", "4b", 0, 0.5, 0.1601], ["Sb", "2a", 0, 0, 0.7981], ["As", "2a", 0, 0, 0.5336], ["O", "2a", 0, 0, 0.1564]], "relaxed_in": "r²SCAN+rVV10", "starting_structure": "a calculated one from the Open Quantum Materials Database"}, "values": {"r²SCAN_gap_without_the_coupling_eV": 1.31, "r²SCAN_gap_with_the_coupling_eV": 1.17, "valence_top_at": "Γ", "conduction_bottom_at": "zone-boundary point k = (0, 0, 1)", "valence_spin_splitting_meV": 0, "valence_spin_splitting_coefficient_α_eV_Å": "under 0.05", "conduction_spin_splitting_meV": 0, "conduction_spin_splitting_coefficient_α_eV_Å": "under 0.05"}, "ground_state": {"method": "r²SCAN+rVV10", "program": "dft", "energy_above_hull_meV_per_atom": 8, "magnetic_order": "none"}, "notes_on_the_results": {"notes": ["Without the coupling, the valence edge at Γ has three levels within 176 meV. With it, the second pair of levels there lies 127 meV lower than the first, and the third 504 meV lower. The closest fit to one threefold level has a split-off energy of 413 meV. That doesn't count as a value, since without the coupling another level lies 543 meV lower, and the coupling here may be strong enough to mingle the two.", "Without the coupling, the conduction edge isn't a threefold level that lies clear of the other bands, so it gets no split-off energy.", "Spins at the valence edge: the band's two branches lie within 1 meV of each other. Near Γ they have no splitting that is linear in k, or one with a coefficient under 0.05 eV Å.", "Spins at the conduction edge: the band's two branches lie within 1 meV of each other. Near the zone-boundary point k = (0, 0, 1) they have no splitting that is linear in k, or one with a coefficient under 0.05 eV Å. The fit gives about 0.005, which is too small to be resolved here."]}, "run_times": {"this_property": ["r²SCAN single point, 2 runs (7 atoms): 20 s (75 k-points) and 29 s (243 k-points) on 4 vCPUs (Intel Xeon).", "r²SCAN single point with band energies, 4 runs (7 atoms, 75 k-points): from 7 s (bands at 7 k-points) to 17 s (bands at 55 k-points) on 4 vCPUs (AMD EPYC), summing to 41 s.", "r²SCAN+SOC single point with band energies (7 atoms, 75 k-points, with a search for the band edges over many further k-points): 26 s on 16 vCPUs (AMD EPYC).", "Together these used 13 vCPU-minutes."]}}